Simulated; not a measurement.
{"formula": "MnCl2", "space_group": "R-3m", "property": "a structure, formation energy and energy above competing phases from up to four learned potentials", "method": {"name": "a look by learned potentials, starting from the crystal as relaxed in r²SCAN+U+rVV10 (U = 1.7 eV on Mn)", "program": "UPET 0.3.1; MACE 0.3.16; ASE 3.30", "run_in": "the learned potential PET-OMATPES", "as_run": ["Learned potentials relaxed the crystal again, with its symmetry kept, so the structure and all values here come from their relaxations and not from DFT's. They give no moments and no gap. This is PET-OMATPES's structure."], "in_general": "Up to four learned potentials, and not DFT, relax the crystal, its elements and its likeliest competing phases: PET-MAD 1.6 and PET-OMATPES, which learned r²SCAN, and PET-OMat and MACE-MPA-0, which learned PBE. The first that suits it gives the values. None has dispersion or tells magnetic orders apart. For nine in ten dense, nonmagnetic crystals, volume was within 1% of r²SCAN's, and energy above competing phases within 25 meV per atom. ASE relaxes each structure, and our own scripts compare their energies. A gas is taken as a solid, with a fixed correction to r²SCAN's gas in the potentials that learned that functional."}, "notes": ["potential | learned from | space group | volume (Å³ per atom) | formation energy (eV per atom) | height above the lowest mixture (meV per atom) | height above the formula's lowest other listed structure (meV per atom)", "Fixed settings of the potentials' relaxations of a crystal and its competing phases, unless a run says otherwise: BFGS moves the atoms and the cell together, in steps of up to 0.15 Å, until the forces are under 0.003 eV/Å or ten energies in a row lie within 0.04 meV per atom. It stops after 300 steps, or fewer in a cell of over 20 atoms, and has then settled only if its energy moved by under 2 meV per atom in the last fifth of those steps."], "caution": "Some of these results are doubtful; see the notes after them.", "structure": {"cell": {"a": 3.692, "c": 17.426}, "sites": [["Mn", "3a", 0, 0, 0], ["Cl", "6c", 0, 0, 0.2536]], "relaxed_in": "r²SCAN+U+rVV10 (U = 1.7 eV on Mn)", "starting_structure": "a calculated one from the Alexandria database"}, "values": {"volume_in_a_learned_potential_at_its_own_relaxed_structure_in_Å³_per_atom": 23.97, "formation_energy_in_a_learned_potential_at_its_own_relaxed_structures_in_eV_per_atom": -1.661, "energy_above_competing_phases_in_a_learned_potential_at_its_own_relaxed_structures_in_meV_per_atom": -459}, "notes_on_the_results": {"notes": ["Learned potentials relaxed the crystal again, with its symmetry kept, so the structure and all values here come from their relaxations and not from DFT's. They give no moments and no gap. This is PET-OMATPES's structure.", "Relaxed MnCl₂: space group R-3m, 3 atoms in the primitive cell, 23.97 Å³ per atom, 2.91 g/cm³", "{\"group\": \"R-3m\", \"cell\": {\"a\": 3.692, \"c\": 18.269}, \"sites\": [[\"Mn\", \"3a\", 0, 0, 0], [\"Cl\", \"6c\", 0, 0, 0.2575]]}", "Neighbours: Mn has 6 Cl at 2.54 Å [MnCl₆ octahedron, angles 87 to 93°]. Cl has 3 Mn at 2.54 Å. The shortest Mn–Mn distance is 3.69 Å.", "The strongest bonds, judged by their lengths, form layers, and the shortest contact between those is Cl–Cl at 3.95 Å.", "PET-OMATPES | r²SCAN | R-3m | 23.97 | −1.661 | −459 | 1", "MACE-MPA-0 | PBE | R-3m | 29.52 | −1.085 | −224 | 0", "Each potential's energies are on its own scale. It relaxed the elements too, and the listed phases that were likeliest to compete: 4 compounds of other formulas and 2 other structures of this formula. In PET-OMATPES the energy above these competing phases is −459 meV per atom, which is the height above the mixture. The crystal lies within 5 meV per atom of the lowest other listed structure in that potential, which counts as a tie.", "PET-MAD is left out, since it learned from calculations without spin. PET-OMat gave no structure, since the crystal's parts lie further apart than it can feel. Given the above, the following numbers count as no result, and can be far off. PET-MAD gave a volume of 19.04 Å³ per atom, a formation energy of −0.766 eV per atom, a height of 31 meV per atom above the lowest mixture and a height of −2 meV per atom above the formula's lowest other listed structure. PET-OMat, which ended with a gap too wide for it to feel across, gave a volume of 26.27 Å³ per atom, a formation energy of −1.077 eV per atom, a height of −240 meV per atom above the lowest mixture and a height of 0 meV per atom above the formula's lowest other listed structure.", "In PET-OMATPES and PET-OMat, the lowest mixture is 89% MnCl₃ (structure by analogy, space group P312) and 11% elemental Mn (space group I-43m), by atoms. In MACE-MPA-0, it is 89% MnCl₃ (structure by analogy, space group R-3) and 11% elemental Mn (space group I-43m), by atoms. In PET-MAD, it is 89% MnCl₃ (structure by analogy, space group C2/m) and 11% elemental Mn (space group I-43m), by atoms. In each potential, the formula's lowest other listed structure is MnCl₂ (structure by analogy, space group P-3m1).", "PET-OMATPES learned plain r²SCAN, with no Hubbard U and no fitted references, so its energies aren't on the scale of a ground state in r²SCAN+U+rVV10. This crystal's bonds form no network in three dimensions. If its parts are held together only weakly, the volume can be far off, since the energy then changes little with the gaps between them and no potential has dispersion.", "Relaxing the crystal took 13 steps in PET-OMATPES and 20 steps in MACE-MPA-0."], "on_the_method": {"caveats": ["PET-OMATPES learned plain r²SCAN, with no Hubbard U and no fitted references, so its energies aren't on the scale of a ground state in r²SCAN+U+rVV10. This crystal's bonds form no network in three dimensions. If its parts are held together only weakly, the volume can be far off, since the energy then changes little with the gaps between them and no potential has dispersion."]}}, "run_times": {"this_calculation": ["The learned potentials MACE-MPA-0, PET-MAD, PET-OMat and PET-OMATPES, relaxation in each, 11 runs: from 23 s (3 atoms) to 66 s (24 atoms) on 4 vCPUs, summing to 6.5 min."]}}